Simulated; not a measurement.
{"formula": "YFeF6", "space_group": "Fm-3m", "property": "band gap", "method": {"name": "HSE06, without phonons or spin–orbit coupling", "program": "dft", "known_error": "In our tests on 44 magnetic insulators of 3d metals, HSE06 missed the measured gap, mostly an edge of absorption, by 0.7 eV on average, and was usually too wide."}, "notes": ["Whether the gap is direct is judged in the zone of the magnetic cell, which is twice as large as the crystal's primitive cell and folds its bands.", "Excitations within a partly filled d shell can absorb light far below this gap.", "The remaining notes are on the crystal's structure and ground state.", "r²SCAN+U can choose the wrong magnetic order, or give one to a crystal that really has none."], "structure": {"cell": {"a": 8.215}, "sites": [["Y", "4a", 0, 0, 0], ["Fe", "4b", 0.5, 0.5, 0.5], ["F", "24e", 0.2644, 0, 0]], "relaxed_in": "r²SCAN+U (U = 2.5 eV on Fe)", "starting_structure": "a calculated one from the Alexandria database"}, "values": {"band_gap_eV": 5.69, "gap_type": "indirect, but nearly direct", "least_direct_gap_eV": 5.7, "sizes_of_the_largest_moments_within_atomic_spheres_μB": {"Fe": 4.16}}, "ground_state": {"method": "r²SCAN+U", "program": "dft", "energy_above_hull_meV_per_atom": 59, "band_gap_eV": 4.34, "magnetic_order": "antiferromagnetic"}, "run_times": {"this_property": ["HSE06 single point with band energies (16 atoms, 25 k-points, bands at 3 k-points, spin-polarised): 32 s on 16 vCPUs (AMD EPYC)."]}}